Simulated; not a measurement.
{"formula": "KTl5Cl6", "space_group": "C2/m", "property": "relaxed structure and formation energy", "method": {"name": "r²SCAN+rVV10", "program": "our DFT code"}, "notes": ["A learned potential took the relaxation's first steps, and DFT finished it. No distortion of lower symmetry was looked for, except any that an order of spins or orbitals brings, so the crystal may be unstable against one.", "The values with spin–orbit coupling rest on a further run, with no atom moved. All the others leave it out. In our tests on six compounds, our DFT code and VASP differed by 0.01 eV per atom on average in the coupling's effect on the formation energy.", "The hull is built from a list of measured and predicted phases of these elements, in the same method. Most of those were relaxed by a learned potential and then loosely by DFT, which in a few left the potential's cell as it was.", "Without spin–orbit coupling, which lowers free atoms of Tl, Pb, Bi and Po, the cohesive energy is too high.", "A label such as Tl1 counts that element's sites, in the structure's order.", "The formation energy is relative to bcc K, hcp Tl and Cl₂ molecules.", "Our list of phases has no other structure of this formula, so none was compared.", "Without spin–orbit coupling, the gap in r²SCAN+rVV10 of a halide of Tl or Pb is typically about 10% too narrow.", "With spin–orbit coupling a gap in r²SCAN+rVV10 is usually too narrow, so it needn't be nearer the real one than the gap without."], "structure": {"cell": {"a": 7.782, "b": 13.42, "c": 7.758, "beta": 109.35}, "sites": [["K", "2a", 0, 0, 0], ["Tl", "2d", 0, 0.5, 0.5], ["Tl", "4g", 0, 0.3345, 0], ["Tl", "4h", 0, 0.1694, 0.5], ["Cl", "4i", 0.2399, 0, 0.7477], ["Cl", "8j", 0.2428, 0.1628, 0.2428]], "relaxed_in": "r²SCAN+rVV10", "before_relaxation": {"source": "a calculated one from the Alexandria database", "space_group": "C2/m", "cell": {"a": 7.946, "b": 13.758, "c": 7.939, "beta": 109.48}, "sites": [["K", "2a", 0, 0, 0], ["Tl", "2d", 0, 0.5, 0.5], ["Tl", "4g", 0, 0.3331, 0], ["Tl", "4h", 0, 0.1665, 0.5], ["Cl", "4i", 0.2445, 0, 0.7512], ["Cl", "8j", 0.2453, 0.1638, 0.2459]]}}, "values": {"formation_energy_eV_per_atom": -1.362, "energy_above_hull_meV_per_atom": 32, "cohesive_energy_eV_per_atom": 3.08, "band_gap_eV": 2.97, "gap_is_direct": false, "least_direct_gap_eV": 2.98, "density_g_per_cm3": 5.53, "volume_Å3_per_atom": 31.86, "magnetic_order": "none", "formation_energy_with_spin_orbit_eV_per_atom": -1.288, "band_gap_with_spin_orbit_eV": 2.74, "least_direct_gap_with_spin_orbit_eV": 2.75, "dimensions_of_bonding": 3, "is_polar": false, "nearest_neighbours_Å": {"K–Cl": 3.09, "Tl–Cl": 3.16}, "neighbours": {"K": "6 Cl (4 at 3.09 and 2 at 3.12 Å) [KCl₆ octahedron]", "Tl1": "6 Cl (4 at 3.18 and 2 at 3.22 Å) [TlCl₆ octahedron, angles 87 to 93°]", "Tl2": "6 Cl (4 at 3.17 and 2 at 3.20 Å) [TlCl₆ octahedron]", "Tl3": "6 Cl (2 at 3.16, 2 at 3.17 and 2 at 3.23 Å) [TlCl₆ octahedron]", "Cl1": "1 K at 3.12 Å and 5 Tl (2 at 3.16, 2 at 3.20 and 1 at 3.22 Å)", "Cl2": "1 K at 3.09 Å and 5 Tl (3 at 3.17, 1 at 3.18 and 1 at 3.23 Å)"}, "lowest_mixture_of_other_formulas": [{"formula": "TlCl", "space_group": "Pm-3m", "share_of_atoms": 0.833, "formation_energy_eV_per_atom": -1.214, "structure_is_from": "the Materials Project"}, {"formula": "KCl", "space_group": "Fm-3m", "share_of_atoms": 0.167, "formation_energy_eV_per_atom": -2.288, "structure_is_from": "the Materials Project"}], "energy_above_that_mixture_meV_per_atom": 32}, "notes_on_the_results": {"notes": ["Through their 6 Cl, Tl1 and Tl3 each share edges with 10 Tl, and corners with 4 Tl (Tl–Cl–Tl 177°). Through its 6 Cl, Tl2 shares edges with 9 Tl, and corners with 6 Tl (Tl–Cl–Tl 177°). That count leaves out K.", "The relaxed crystal is itself among the listed phases, one from Alexandria.", "No moments survive from a start with parallel spins.", "The band gap is indirect, from the zone-boundary point k = (0, 1, 0) to the zone-boundary point k = (0.5, 0.5, −0.5). The least direct gap lies at the zone-boundary point k = (0.5, 0.5, −0.5). Here k is in the reciprocal axes of the conventional cell."], "on_the_method": {"known_error": "On compounds with a large volume per atom in our tests, it missed measured formation enthalpies by 0.06 eV per atom and volumes by 1.7% on average. Its competing phases and elements may have used any of our builds. Put on one zero, their energies agreed within 0.13 meV per atom in nine of ten, but about one magnetic run in fifty ended in another state."}}, "run_times": {"relaxation_and_ground_state": ["The learned potential PET-MAD, first guess at the structure, which DFT may not use (12 atoms): 11 s on 4 vCPUs (AMD EPYC).", "Our DFT code, r²SCAN+rVV10 single point, 2 runs (12 atoms, 3×3×3 k-mesh): 10 s and 22 s (spin-polarised) on 4 vCPUs (Intel Xeon).", "Our DFT code, r²SCAN+rVV10 relaxation, 2 runs (12 atoms): 6 s (3×3×3 k-mesh, 6 steps) and 10 s (96 k-points, 2 steps) on 16 vCPUs.", "Our DFT code, r²SCAN+rVV10 single point with band energies, 2 runs (12 atoms, 3×3×3 k-mesh): 8 s (bands at 80 k-points) and 9 s (bands at 41 k-points) on 16 vCPUs (Intel Xeon).", "Our DFT code, r²SCAN+rVV10 single point with band energies (12 atoms, 3×3×3 k-mesh, bands at 15 k-points): 15 s on 4 vCPUs (Intel Xeon).", "Our DFT code, r²SCAN+rVV10+SOC single point with band energies, 2 runs (12 atoms, 3×3×3 k-mesh): 13 s (with a search for the band edges over many further k-points) and 14 s (bands at 8 k-points) on 16 vCPUs (Intel Xeon).", "Together these used 20 vCPU-minutes."]}}